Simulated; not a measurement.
{"formula": "AgPtTeO6", "space_group": "C2/c", "property": "magnetic ordering temperature, exchange couplings and magnons", "method": {"name": "r²SCAN linear response, with a classical Monte Carlo", "program": "The DFT code and UppASD 6.0.2", "known_error": "Our tests had too few crystals with such spins to give its error."}, "notes": ["These values belong to the calculated collinear order, which may well not be the real one, and another order would have others.", "The spins are turned slightly, with all the electrons free to relax, and the energy is mapped on E = −Σ J e·e over pairs of unit vectors, so a positive J favours parallel spins.", "The response is on a k-mesh of 147 points, with 192 empty bands and a smearing of 0.05 eV.", "The model leaves out anisotropy, which can hold a collinear order against a small gain.", "The Curie–Weiss temperature is much rougher than an ordering temperature, and can have the wrong sign where couplings compete.", "A coupling's neighbours are the number of such pairs that an atom of its first site has, on average.", "With the same couplings, quantum spins S would have mean-field and Curie–Weiss temperatures (S + 1)/S times as large as these classical ones.", "The values leave out spin–orbit coupling.", "The remaining notes are on the crystal's structure and ground state.", "r²SCAN can choose the wrong magnetic order, or give one to a crystal that really has none."], "caution": "Some of these results are doubtful; see the notes after them.", "structure": {"cell": {"a": 5.298, "b": 8.891, "c": 9.653, "beta": 95.99}, "sites": [["Ag", "4a", 0, 0, 0], ["Pt", "4e", 0, 0.3301, 0.25], ["Te", "4e", 0, 0.6638, 0.25], ["O", "8f", 0.118, 0.4991, 0.6407], ["O", "8f", 0.1608, 0.1855, 0.6392], ["O", "8f", 0.1728, 0.1797, 0.1353]], "relaxed_in": "r²SCAN", "starting_structure": "a calculated one from the Alexandria database"}, "values": {"neel_temperature_K": null, "mean_field_temperature_K": null, "curie_weiss_temperature_K": -49, "model_keeps_the_order": false, "magnon_bandwidth_meV": null, "mean_spins_with_what_they_induce_μB": {"Ag": 0.82}, "chief_couplings": [{"pair": "Ag–Ag", "distance_Å": 4.83, "neighbours": 2, "spins": "opposed", "J_meV": -0.32}, {"pair": "Ag–Ag", "distance_Å": 5.17, "neighbours": 2, "spins": "parallel", "J_meV": -0.73}, {"pair": "Ag–Ag", "distance_Å": 5.17, "neighbours": 2, "spins": "parallel", "J_meV": 0.31}, {"pair": "Ag–Ag", "distance_Å": 5.3, "neighbours": 2, "spins": "parallel", "J_meV": 0.24}, {"pair": "Ag–Ag", "distance_Å": 6.78, "neighbours": 2, "spins": "opposed", "J_meV": -3.67}, {"pair": "Ag–Ag", "distance_Å": 6.89, "neighbours": 4, "spins": "opposed", "J_meV": -1.36}, {"pair": "Ag–Ag", "distance_Å": 7.26, "neighbours": 4, "spins": "opposed", "J_meV": 0.63}, {"pair": "Ag–Ag", "distance_Å": 9.11, "neighbours": 2, "spins": "parallel", "J_meV": -0.46}, {"pair": "Ag–Ag", "distance_Å": 9.11, "neighbours": 2, "spins": "parallel", "J_meV": -0.02}]}, "ground_state": {"method": "r²SCAN", "program": "dft", "energy_above_hull_meV_per_atom": 0, "magnetic_order": "antiferromagnetic"}, "notes_on_the_results": {"notes": ["In this calculation it is an insulator. That is judged on a k-mesh, between whose points so narrow a gap may close. Divalent silver is like divalent copper, for which KCuF₃ came out over four times too warm, and it has hardly been tested here.", "All of one atom's couplings add up to: Ag +9.57 meV. In such a sum each counts as positive where it favours this order. The model fades them out between 7 and 14 Å, and each sum is of the faded ones, though the chief couplings are given whole. In the model, parallel spins lie 11 meV per spin above this order, with the structure held.", "Cooled in UppASD, the model ends in a spiral or canted state, 1.8 meV per spin below this order. That gain is 27.6% of the cooled state's energy. In that state the Ag–Ag pairs at 7.26 Å that are opposed in this order have a mean cosine of +0.82, and the Ag–Ag pairs at 9.11 Å that are parallel in this order have a mean cosine of −0.97.", "In a classical Monte Carlo (UppASD) the cooled state orders at 35 K, against 50 K in mean field. Since that state isn't the collinear order that was calculated, neither of its temperatures is given as a value. Couplings from small turns may not hold so far from the calculated order, so they suggest only that turning some spins would lower it.", "In our tests this response put near neighbours' couplings up to about 4 meV too far in favour of the order that it started from. With couplings as weak as these, that can decide whether the order is stable, and raise its temperature and its magnons' energies and speeds.", "The remaining notes are on the crystal's structure and ground state.", "The crystal's relaxation began in space group P-31c with 18 atoms in the primitive cell, and didn't keep that symmetry.", "Without a U, the gap in r²SCAN of a compound with moments on an open d shell can be several times too narrow."]}, "run_times": {"this_property": ["r²SCAN single point (18 atoms, 75 k-points, spin-polarised, light settings): 9 s on 16 vCPUs (AMD EPYC).", "r²SCAN single point with exchange couplings (18 atoms, 147 k-points, spin-polarised): 9.1 min on 16 vCPUs (AMD EPYC).", "UppASD, classical Heisenberg Monte Carlo temperature scan with the model's ground state (2 spins and 100 couplings per cell, supercells of some thousands of spins): 39 s on 16 vCPUs (Intel Xeon).", "Together these used 2.6 vCPU-hours."]}}